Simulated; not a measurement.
{"formula": "MgPt4", "space_group": "Imma", "property": "orbital make-up of the electronic states", "method": {"name": "r²SCAN, with Löwdin's projections of the states", "program": "our DFT code", "known_error": "In our tests on 61 crystals, our DFT code and VASP agreed within 0.05 eV on a centre and 1 point on a share nine times in ten, but another choice of orbitals often changes a share by 10 to 60% of itself, and typically moves a centre by 0.1 eV, or by 0.3 for an early metal's d and 0.7 for a metal's p."}, "notes": ["Our DFT code projects the states on free atoms' orbitals, made orthogonal by Löwdin's method, and our own script averages over energy, so counts and shares are approximate.", "A shell's centre is the mean energy of the middle 80% of its filled states, over all its element's atoms, and its marks are the means around their 10% and 90% points. Its count includes its share of the bonds, so a formally empty shell has one too.", "Energies are from the Fermi level, and states are counted down to −12 eV. A shell may have gaps between its marks, so its centre is a mean and needn't be a level. Weight in a distant band can pull a mark far out, and the centre too.", "Densities of states are of both spins, and are converged to about 5%, except beside narrow peaks and in dips. Those at the Fermi level are averaged over about 0.1 eV, so beside a steep edge they take in its tail.", "The rest of the states lies in shells that aren't named, such as most elements' outer s, or in no orbital, as between the atoms. Most metals' empty p shells aren't projected on, so their neighbours' counts and shares take in part of that weight.", "These states are calculated without spin–orbit coupling, which would split Pt 5d."], "structure": {"cell": {"a": 4.081, "b": 5.485, "c": 13.911}, "sites": [["Mg", "4e", 0, 0.25, 0.3965], ["Pt", "4a", 0, 0, 0], ["Pt", "4e", 0, 0.25, 0.5987], ["Pt", "8h", 0, 0.0036, 0.8082]], "relaxed_in": "r²SCAN", "starting_structure": "a calculated one from the Alexandria database"}, "values": {"filled_shells": {"Pt 5d": {"electrons_per_atom": 9.0, "centre_eV": -3.26, "lower_mark_eV": -5.6, "upper_mark_eV": -0.9}}, "states_at_the_fermi_level_per_eV_per_atom": 0.62, "mean_states_per_eV_per_atom_in_ranges_from_the_fermi_level": {"−1.5 to 0 eV": 1.09, "−0.3 to 0 eV": 0.63, "0 to 0.3 eV": 0.62, "0 to 1.5 eV": 0.42}, "shares_at_the_fermi_level_percent": {"Pt 5d": 79, "the rest": 21}, "states_at_the_fermi_level_per_eV_per_atom_of_its_element": {"Pt 5d": 0.61}}, "ground_state": {"method": "r²SCAN", "program": "our DFT code", "energy_above_hull_meV_per_atom": 66, "magnetic_order": "none"}, "notes_on_the_results": {"notes": ["Within 1.5 eV of the Fermi level the density of states, per eV and atom and averaged over about 0.1 eV, is highest (1.65) at −1.45 eV. Within 1.5 eV of the Fermi level it is lowest (0.25) at +1.25 eV."]}, "run_times": {"this_property": ["Our DFT code, r²SCAN single point with density of states (10 atoms, 9×9×9 k-mesh, 17×17×17 k-mesh for the density of states): 89 s on 16 vCPUs (Intel Xeon)."]}}